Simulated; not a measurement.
{"subject": "Segregation of W in place of Ni to the coincidence interface of NiAl(110) with Ru(0001)", "series": ["Guests in place of Ni at the coincidence interface of NiAl(110) with Ru(0001), in which the guest changes", "W in place of Ni at the interfaces of NiAl (CsCl type), in which the other material or the faces that meet changes"], "method": "Plane-wave PAW r²SCAN, at a cutoff of 480 eV, with no spin–orbit coupling, zero-point energy or entropy. The periodic cell has 172 sites and one guest for every 0.93 nm² of the interface, 8.1 Å from its images. Its size is fixed, and its second interface, whose atoms are held, is 14.3 Å away across the NiAl. The learned potential PET-MAD proposed forms at the interface from 72 starts. r²SCAN relaxed 7 of those forms, mostly the likeliest to be lowest. The perfect crystal, in a cell of 128 sites, was searched likewise. Throughout, the perfect crystal included, the guest replaces one Ni atom. It may prefer another sort of site, which isn't compared here. A guest beside a vacancy wasn't tried, and a large one may lie lower there. Nor was it tried on the sites of the Ru or inside that, where it may lie lower. Relaxations ran to 0.015 eV/Å, looser than the program's default, on 4 k-points with a Gaussian smearing of 0.25 eV. Each energy is a single point on 25 k-points, at a smearing of 0.15 eV, with a search for lower electronic states, extrapolated to no smearing. In those the program solves a few k-points and interpolates to the rest, which isn't its default, and the search's trials take a coarser mesh. The other cells' meshes are about as dense. The other methods are such single points on r²SCAN's lowest structures, scaled to their own volume of NiAl: PBEsol (360 eV, lengths × 0.9993) and RPBE (360 eV, lengths × 1.0186). Neighbours are an element's atoms up to 1.25 times as far as its nearest. A segregation energy is a form's energy less that of the guest's lowest form in the perfect crystal, so a negative one means that the interface binds it. The perfect crystal's lowest form was also relaxed in r²SCAN in a cell of 432 sites. That changes its lowest energy by -0.12 eV in r²SCAN, and the segregation energies count from there. PBEsol and RPBE take r²SCAN's change. Whether the guest would dissolve or precipitate isn't tested.", "known_errors": "In our tests on 6 cases at interfaces, twice the area moved the lowest segregation energy by 0.04 eV on average (8% of the mean size, and at most 0.11 eV), and the change in the work of separation by 0.07 eV on average (8% of the mean size, and at most 0.18 eV). Harder searches on other potentials found a form over 0.05 eV lower, in the bulk or at the interface, in none of 20 random cases, and on the faces in 4 of 20. None of those tests had a compound wire or SiO2. ", "lab_check": "Too few measurements could be compared to pass or fail our segregation energies at interfaces. Against the only one, a loosely measured enthalpy at Al's interface with Al₂O₃, r²SCAN bound the guest too weakly, by 57% of the measured size.", "clean_interface": {"method": "r²SCAN", "surface_cells_of_wire_and_partner": [8, 15], "angle_between_their_shortest_lattice_vectors_deg": 30.0, "wire_strain_percent": 0, "partner_principal_strains_percent": [-0.2, -2.2], "wire_thickness_A": 14.3, "partner_thickness_A": 8.7, "wire_atoms_in_a_full_layer": 16, "wire_atoms_added_at_the_interface": 0, "wires_outer_layers": [{"atoms": 16, "spacing_from_the_partners_first_layer_A": 2.24}], "pairs_across_the_interface": {"Al-Ru": {"shortest_A": 2.43, "within_3.2_A": {"pairs_per_nm2": 25.9, "mean_A": 2.75}}, "Ni-Ru": {"shortest_A": 2.44, "within_3.24_A": {"pairs_per_nm2": 24.8, "mean_A": 2.77}}}, "work_of_separation_J_m2": 3.7, "work_of_parting_one_layer_within_the_wire_J_m2": 3.58, "found_by": "learned potentials' searches over translations and the number of the wire's formula units, with the lowest forms relaxed in r²SCAN. The orientation and termination were chosen, and the interface was kept sharp."}, "in_the_perfect_crystal": [{"form": "in place of Ni", "r²SCAN": {"site_without_the_guest": {"neighbours": "8 Al at a mean 2.48 Å and 6 Ni at a mean 2.86 Å", "Voronoi_volume_A3": 11.7}, "guest_to_neighbours_A": {"Al": [2.56, 2.56, 2.56, 2.56, 2.56, 2.56, 2.56, 2.56], "Ni": [2.89, 2.89, 2.89, 2.89, 2.9, 2.9]}, "guest_Voronoi_volume_A3": 12.7, "largest_move_of_the_host_A": 0.08, "guest_Bader_charge_e": -3.3, "guest_Hirshfeld_moment_muB": 0.0}, "PBEsol": {"guest_Hirshfeld_moment_muB": 0.0}, "RPBE": {"guest_Hirshfeld_moment_muB": 0.0}}], "at_the_interface": [{"form": "in place of Ni, 1.2 Å from the plane (the roomiest site)", "such_places_per_nm2": 1.08, "r²SCAN": {"site_without_the_guest": {"neighbours": "6 Al at a mean 2.51 Å, 3 Ru at a mean 2.85 Å and 3 Ni at a mean 2.69 Å", "Voronoi_volume_A3": 12.5}, "guest_to_neighbours_A": {"Ru": [2.36, 2.9, 2.94], "Ni": [2.52, 2.89, 2.92, 3.06], "Al": [2.62, 2.67, 2.69, 2.7, 2.7, 2.7]}, "guest_Voronoi_volume_A3": 13.8, "largest_move_of_the_host_A": 0.19, "guest_Bader_charge_e": -0.98, "guest_Hirshfeld_moment_muB": 0.0, "segregation_energy_eV": -0.95}, "PBEsol": {"guest_Hirshfeld_moment_muB": 0.0}, "RPBE": {"guest_Hirshfeld_moment_muB": 0.0}}, {"form": "in place of Ni, 1.1 Å from the plane", "such_places_per_nm2": 1.08, "r²SCAN": {"site_without_the_guest": {"neighbours": "6 Al at a mean 2.51 Å, 3 Ni at a mean 2.71 Å and 3 Ru at a mean 2.70 Å", "Voronoi_volume_A3": 12.3}, "guest_to_neighbours_A": {"Ru": [2.38, 2.72, 2.73], "Ni": [2.53, 2.9, 2.91, 3.16], "Al": [2.64, 2.68, 2.68, 2.68, 2.68, 2.74]}, "guest_Voronoi_volume_A3": 13.5, "largest_move_of_the_host_A": 0.23, "guest_Bader_charge_e": -0.95, "guest_Hirshfeld_moment_muB": 0.0, "segregation_energy_eV": -0.93}}, {"form": "in place of Ni, 1.2 Å from the plane", "such_places_per_nm2": 1.08, "r²SCAN": {"site_without_the_guest": {"neighbours": "6 Al at a mean 2.50 Å, 1 Ru at a mean 2.44 Å and 4 Ni at a mean 2.76 Å", "Voronoi_volume_A3": 12.4}, "guest_to_neighbours_A": {"Ru": [2.34, 2.86, 2.91], "Ni": [2.5, 2.88, 2.92, 3.1], "Al": [2.6, 2.66, 2.69, 2.7, 2.71, 2.73]}, "guest_Voronoi_volume_A3": 13.7, "largest_move_of_the_host_A": 0.24, "guest_Bader_charge_e": -0.95, "guest_Hirshfeld_moment_muB": 0.0, "segregation_energy_eV": -0.86}}, {"form": "in place of Ni, 1.1 Å from the plane", "such_places_per_nm2": 1.08, "r²SCAN": {"site_without_the_guest": {"neighbours": "6 Al at a mean 2.50 Å, 3 Ni at a mean 2.73 Å and 3 Ru at a mean 2.67 Å", "Voronoi_volume_A3": 12.2}, "guest_to_neighbours_A": {"Ru": [2.38, 2.76, 2.76], "Ni": [2.55, 2.87, 2.87, 3.13], "Al": [2.62, 2.66, 2.66, 2.67, 2.67, 2.69]}, "guest_Voronoi_volume_A3": 13.4, "largest_move_of_the_host_A": 0.32, "guest_Bader_charge_e": -1.09, "guest_Hirshfeld_moment_muB": 0.0, "segregation_energy_eV": -0.83}}, {"form": "in place of Ni, 1.3 Å from the plane", "such_places_per_nm2": 1.08, "r²SCAN": {"site_without_the_guest": {"neighbours": "6 Al at a mean 2.48 Å, 1 Ru at a mean 2.45 Å and 4 Ni at a mean 2.71 Å", "Voronoi_volume_A3": 12.2}, "guest_off_that_site_A": 0.44, "guest_to_neighbours_A": {"Ru": [2.34], "Ni": [2.57, 2.91, 2.95, 2.95], "Al": [2.65, 2.69, 2.7, 2.7, 2.7, 2.72]}, "guest_Voronoi_volume_A3": 14.2, "largest_move_of_the_host_A": 0.29, "guest_Bader_charge_e": -0.81, "guest_Hirshfeld_moment_muB": 0.0, "segregation_energy_eV": -0.79}}, {"form": "in place of Ni, 1.1 Å from the plane", "such_places_per_nm2": 1.08, "r²SCAN": {"site_without_the_guest": {"neighbours": "6 Al at a mean 2.47 Å, 3 Ru at a mean 2.69 Å and 3 Ni at a mean 2.79 Å", "Voronoi_volume_A3": 12.2}, "guest_to_neighbours_A": {"Ru": [2.55, 2.57, 2.58], "Al": [2.61, 2.61, 2.65, 2.65, 2.69, 2.76], "Ni": [2.73, 2.97, 2.97, 3.15]}, "guest_Voronoi_volume_A3": 13.5, "largest_move_of_the_host_A": 0.3, "guest_Bader_charge_e": -1.14, "guest_Hirshfeld_moment_muB": 0.0, "segregation_energy_eV": -0.5}}, {"form": "in place of Ni, 3.1 Å from the plane (the tightest site)", "such_places_per_nm2": 2.16, "r²SCAN": {"site_without_the_guest": {"neighbours": "8 Al at a mean 2.49 Å and 6 Ni at a mean 2.86 Å", "Voronoi_volume_A3": 11.8}, "guest_to_neighbours_A": {"Al": [2.54, 2.55, 2.56, 2.56, 2.58, 2.58, 2.59, 2.59], "Ni": [2.85, 2.87, 2.89, 2.89, 2.92, 2.92]}, "guest_Voronoi_volume_A3": 12.8, "largest_move_of_the_host_A": 0.11, "guest_Bader_charge_e": -3.22, "guest_Hirshfeld_moment_muB": 0.0, "segregation_energy_eV": -0.05}}], "lowest_form": {"segregation_energy_eV": {"r²SCAN": -0.95, "PBEsol": -0.93, "RPBE": -0.83}, "agreement": "The methods agree on the sign. In r²SCAN, PBEsol and RPBE the interface binds the guest. They span 0.12 eV, or 13% of the largest."}, "cohesion": {"method": "The cell is parted between its two materials by 13 Å of vacuum, with a dipole correction, and relaxed. The change in the work of separation is the guest's energy on the faces less that in its lowest form at the interface (Rice and Wang's measure), so a positive one strengthens it and a negative one embrittles it. This is ideal brittle parting, with no plasticity, and it matters only as far as the guest gathers there. r²SCAN relaxed 3 of the potential's forms on the faces. The two materials stay joined at the cell's second interface.", "lab_check": "This sort missed its lab check, of the sign of a guest's effect on adhesion. With the guest in the lowest form that counted on either face, r²SCAN (in some cases r²SCAN+rVV10) had the right sign in 12 of 13 cases where it lowers a measured adhesion, and in 6 of 11 where it raises one (3 of 11 before we found values on oxides' faces unsound, and stopped counting them). With the guest kept on the wire's face those were 9 of 13 and 9 of 11. Most of the measurements are loose, and a bare face can be far more reactive than a real one.", "doubts": ["Some of these results are doubtful; see the notes after them."], "with_the_guest_on_the_face_of_the_wire": {"form": "in place of Ni, in the outermost plane of the face of NiAl", "r²SCAN": {"site_without_the_guest": {"neighbours": "6 Al at a mean 2.46 Å and 4 Ni at a mean 2.83 Å"}, "guest_to_neighbours_A": {"Al": [2.59, 2.59, 2.59, 2.59, 2.59, 2.59], "Ni": [2.88, 2.88, 2.95, 2.95]}, "largest_move_of_the_host_A": 0.12, "guest_Bader_charge_e": -2.26, "guest_Hirshfeld_moment_muB": 0.42, "change_in_work_function_eV": -0.05, "segregation_energy_eV": -0.1}, "PBEsol": {"guest_Hirshfeld_moment_muB": 0.0}, "RPBE": {"guest_Hirshfeld_moment_muB": 0.0}, "change_in_work_of_separation_eV_per_guest": {"r²SCAN": 0.85, "PBEsol": 0.89, "RPBE": 0.85}, "at_this_coverage": {"r²SCAN": {"J_m2": 0.15, "percent_of_the_clean_work": 4.0}}, "agreement": "The methods agree on the sign. In r²SCAN, PBEsol and RPBE it raises the work of separation of the interface. They span 0.04 eV, or 4% of the largest."}, "with_the_guest_on_the_face_of_the_other_material": {"form": "1.8 Å beyond the outermost plane of the face of Ru, with one Ni site left empty on the other face", "r²SCAN": {"site_without_the_guest": {"neighbours": "6 Al at a mean 2.46 Å and 4 Ni at a mean 2.83 Å"}, "guest_to_neighbours_A": {"Ru": [2.32, 2.33, 2.33]}, "largest_move_of_the_host_A": 0.15, "guest_Bader_charge_e": 0.51, "guest_Hirshfeld_moment_muB": 0.0, "change_in_work_function_eV": -0.7, "segregation_energy_eV": 0.2}, "PBEsol": {"guest_Hirshfeld_moment_muB": 0.0}, "RPBE": {"guest_Hirshfeld_moment_muB": 0.0}, "change_in_work_of_separation_eV_per_guest": {"r²SCAN": 1.16, "PBEsol": 1.2, "RPBE": 1.15}, "at_this_coverage": {"r²SCAN": {"J_m2": 0.2, "percent_of_the_clean_work": 5.4}}, "agreement": "The methods agree on the sign. In r²SCAN, PBEsol and RPBE it raises the work of this parting, which isn't the easiest. They span 0.05 eV, or 4% of the largest."}, "notes_on_the_results": {"doubts": ["The clean NiAl parts more easily within itself, so this isn't where the joint would break, and its own atoms may also gain by staying on the other face."]}}, "structure": {"about": "The lowest form at the interface, relaxed in r²SCAN, in Å, from the guest outwards. The interface is normal to z.", "cell": [[0.0, 8.099, 0.0], [-11.454, -4.05, 0.0], [-1.27, 0.0, 22.998]], "atoms": "W 0.00 0.00 0.00; Ru -0.86 0.06 2.20; Ni 2.52 0.03 -0.15; Al 1.30 0.02 -2.27; Al 1.32 -2.32 -0.07; Al -1.76 -2.03 -0.12; Al -1.74 2.06 -0.11; Al -1.61 0.02 -2.17; Al 1.31 2.36 -0.07; Ni -0.15 -2.01 -2.08; Ru 1.52 -1.24 2.13; Ni -0.15 2.05 -2.07; Ru 1.51 1.33 2.14; Ni -3.05 0.02 -0.17; Ru -0.75 -2.63 2.12; Ru -0.75 2.74 2.13; Ru -3.08 -1.30 2.12; Ni 2.70 -2.02 -2.12; Ru -3.08 1.39 2.12; Ni 2.70 2.06 -2.12; Ni -0.41 -4.03 -0.11; Ni -0.17 0.03 -4.23; Ni -3.08 -2.00 -2.20; Ni -3.08 2.04 -2.19; Ru 3.85 0.04 2.04; Ru -0.04 -1.30 4.25; Ru -0.04 1.40 4.25; Al 4.19 -1.83 -0.10; Al 4.18 1.88 -0.10; Al 4.11 0.03 -2.16; Al 1.27 4.07 -2.15; Ru 1.46 4.09 2.00; Al 1.26 -2.00 -4.18; Ru 2.26 0.04 4.26; Al 1.26 2.06 -4.18; Al -4.46 -1.94 -0.10; Al -1.61 -4.03 -2.21; Al -4.47 1.98 -0.09; Al -1.59 -2.00 -4.18; Ru -2.38 0.05 4.29; Al -1.59 2.05 -4.18; Al -4.49 0.02 -2.18; Ni 2.70 0.03 -4.23; Ni 3.02 4.08 -0.12; Ni -3.12 -4.04 -0.38; Ru 3.75 2.82 2.13; Ni -3.03 0.03 -4.17; Ru -3.07 -4.00 2.10; Ru 2.23 -2.66 4.22; Ru -2.33 -2.66 4.21; Ru 2.23 2.75 4.22; Ru -2.33 2.75 4.21; Ni 5.69 0.03 -0.14; Ru -5.31 0.05 2.09; Ni -0.16 -4.02 -4.16; Ru -0.05 4.10 4.24; Al 4.11 -2.00 -4.20; Al 4.13 4.07 -2.24; Al 4.11 2.05 -4.20; Ni 5.54 -1.99 -2.17; Ni 5.54 2.04 -2.16; Ru 4.52 -1.31 4.22; Ru 4.53 1.40 4.23; Al 1.26 0.03 -6.23; Ru -0.84 0.04 6.34; Ru -5.41 -2.68 2.12; Ru -4.63 -1.31 4.23; Al -1.61 0.03 -6.22; Ru -4.63 1.40 4.23; Ni 2.68 4.08 -4.21; Al -4.52 -4.03 -2.25; Al -4.48 -1.99 -4.22; Al -4.48 2.05 -4.22; Ni -0.17 -1.99 -6.22; Ni -0.17 2.05 -6.21; Ni -3.04 -4.02 -4.23; Ru 1.49 -1.30 6.38; Ru 1.49 1.39 6.38; Ni 5.50 4.07 -0.28; Ru 3.75 5.37 2.14; Ru -0.80 -2.66 6.37; Ni 5.53 0.03 -4.22; Ru -0.80 2.75 6.37; Ni 2.68 -1.99 -6.22; Ni 2.68 2.06 -6.23; Ru -3.10 -1.32 6.36; Ni -3.03 -2.00 -6.22; Ru -3.10 1.41 6.36; Ni -3.03 2.06 -6.22; Ru 3.79 0.04 6.33; Ru -4.62 -4.00 4.19; Ru 4.56 4.09 4.22; Al 4.12 0.03 -6.24; Al 1.25 4.08 -6.21; Al -1.59 -4.02 -6.21; Al -4.46 0.03 -6.23; Ru 1.47 4.09 6.31; Ru -5.40 -5.32 2.12; Ru 3.77 2.75 6.36; Ni 5.55 4.08 -4.22; Ru -3.12 -4.01 6.37; Ni -0.18 0.03 -8.24; Ru -5.38 0.04 6.36; Al 4.11 4.08 -6.23; Ru -0.06 -1.23 8.45; Ru -0.06 1.31 8.45; Ni 5.55 -2.00 -6.24; Al 1.26 -1.99 -8.25; Ni 5.55 2.06 -6.24; Al 1.26 2.06 -8.25; Al -1.59 -1.99 -8.25; Al -1.59 2.06 -8.25; Al -4.48 -4.02 -6.24; Ni 2.69 0.04 -8.25; Ru -5.39 -2.66 6.35; Ni -3.02 0.04 -8.26; Ru 2.29 0.04 8.50; Ru -2.42 0.04 8.53; Ru 2.19 -2.68 8.44; Ru 2.19 2.77 8.44; Ni -0.16 -4.01 -8.23; Ru 3.77 5.43 6.36; Ru -2.32 -2.72 8.45; Ru -2.32 2.81 8.45; Al 4.11 -1.99 -8.26; Al 4.11 2.06 -8.26; Ru -0.05 4.09 8.58; Ni 2.67 4.09 -8.24; Al -4.46 -1.99 -8.25; Al -4.46 2.06 -8.25; Ni -3.03 -4.01 -8.23; Ru 4.50 -1.31 8.46; Ru 4.50 1.40 8.46; Ru -4.62 -1.29 8.46; Ru -4.62 1.37 8.46; Ru -5.39 -5.35 6.35; Ni 5.54 0.04 -8.28; Al 1.26 0.04 -10.21; Al -1.58 0.04 -10.30; Ru 4.53 4.09 8.45; Ru -4.70 -4.01 8.48; Ni -0.16 -1.99 -10.31; Ni -0.16 2.07 -10.31; Ni 5.55 4.09 -8.23; Ni 1.20 0.04 10.73; Ni -1.25 0.04 10.74; Ni 2.69 -2.00 -10.31; Ni 2.69 2.08 -10.31; Ni -3.02 -1.97 -10.28; Al 0.00 -2.21 10.68; Ni -3.02 2.05 -10.28; Al 0.00 2.29 10.68; Al -1.58 -4.01 -10.20; Al 4.10 0.04 -10.32; Al 1.26 4.09 -10.30; Al -4.46 0.04 -10.24; Al 2.89 -1.85 10.66; Al -2.91 -1.83 10.67; Al 2.89 1.93 10.66; Al -2.91 1.91 10.67; Ni -1.68 -4.01 10.70; Ni 1.67 4.09 10.68; Ni 4.40 0.04 10.71; Ni -4.42 0.04 10.71; Al 4.11 4.09 -10.21; Ni 5.55 -1.96 -10.28; Ni 5.55 2.04 -10.28; Al -4.45 -4.01 -10.25; Al -5.73 -2.00 10.66; Al -5.73 2.08 10.66; Ni -4.22 -4.01 10.87; Ni 4.26 4.09 10.89"}, "run_times": ["relaxations with the learned potential PET-MAD, which propose the guest's sites, 3 runs (128 to 172 atoms): 65 to 600 s each on 16 vCPUs (AMD EPYC).", "r²SCAN relaxation, 12 runs (128 to 172 atoms): 71 to 832 s each on 8 vCPUs (AMD EPYC, AMD EPYC 9755, Intel Xeon 6975P-C).", "r²SCAN single point, with a search for lower electronic states, in the DFT code, 3 runs (128 to 172 atoms): 30 to 83 s each on one H200.", "r²SCAN single point, with a search for lower electronic states, in the DFT code, 13 runs (128 to 432 atoms): 38 to 162 s each on one H100.", "PBEsol stresses of the perfect crystal, for its lattice, in the DFT code (2 atoms): 5 s on 16 vCPUs (AMD EPYC).", "PBEsol single point, with a search for lower electronic states, in the DFT code, 2 runs (128 to 172 atoms): 23 to 24 s each on one H200.", "PBEsol single point, with a search for lower electronic states, in the DFT code, 2 runs (128 to 172 atoms): 56 to 765 s each on 16 vCPUs (AMD EPYC).", "RPBE stresses of the perfect crystal, for its lattice, in the DFT code (2 atoms): 7 s on 16 vCPUs (AMD EPYC).", "RPBE single point, with a search for lower electronic states, in the DFT code, 2 runs (128 to 172 atoms): 18 to 24 s each on one H200.", "RPBE single point, with a search for lower electronic states, in the DFT code, 2 runs (128 to 172 atoms): 88 to 796 s each on 16 vCPUs (AMD EPYC).", "r²SCAN single point, with a search for lower electronic states, in the DFT code (172 atoms): 1,524 s on 16 vCPUs (Intel Xeon).", "PBEsol single point, with a search for lower electronic states, in the DFT code, 3 runs (172 atoms): 26 to 38 s each on one H100.", "RPBE single point, with a search for lower electronic states, in the DFT code, 3 runs (172 atoms): 30 to 39 s each on one H100.", "r²SCAN relaxation (172 atoms): 15 s on one H200.", "r²SCAN relaxation, 5 runs (172 to 432 atoms): 13 to 21 s each on one H100."]}